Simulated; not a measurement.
{"formula": "AmP", "space_group": "Fm-3m", "property": "optical response and colour of a metal", "method": {"name": "r²SCAN", "program": "dft", "known_error": "In our tests on 21 metals, its reflectance near 633 nm missed the measured one by 4 percentage points in the median, but by 19 to 28 in copper, TiN and AuAl₂, and in an earlier test by 38 in VN."}, "notes": ["The spectrum is that of independent particles, without local fields or spin–orbit coupling. The free electrons' damping isn't calculated, but taken as 0.1 eV. The transitions between bands are smeared by 0.1 eV, and their lifetimes, which would smooth peaks and dips, are left out.", "A reflectance is a flat surface's at normal incidence, and the colour is that of its mirror reflection in daylight. They and ε are means over polarisations. The film is free-standing and has that mean ε, and the sunlight is AM1.5G. The sphere is far smaller than the wavelength, and a value for a range is a mean over photon energy. The dip is the lowest clear local minimum from 390 to 750 nm, and its place is only rough.", "These are the figures of the magnetic order that is given, and can change much with that order. The plasma energy and colour can be far off if the moments are false. Correlation, which makes the electrons of a narrow f band heavier, is left out, so the real plasma energies are probably lower. r²SCAN misplaces the f levels of Am, so the transitions from or to them are unreliable.", "The lowest plasmon is taken as the first energy at which ε₁ rises through zero with an ε₂ under 2, or under 5 if that zero is sharp. The strongest peak of energy loss can lie far higher. Over 8 eV ε₁ often grazes zero, so the plasmon can be many eV wide, and another zero could have counted. Its energy hasn't been tested against measurement.", "The remaining notes are on the crystal's structure and ground state.", "Nearly all the compounds of Am from which the hull is built are copies of like elements' compounds, so a missing competing phase is likelier than usual.", "A partly filled 5f shell has several states in r²SCAN, and a calculation can end in one that is up to 0.1 eV per atom above the lowest, with another gap and another ranking of the magnetic orders. In our tests, r²SCAN's volumes for metals with moments on americium ran from 4 to 15% too large. In our tests against measurement, r²SCAN bound trivalent americium too weakly, by about 0.8 eV for each Am atom, and tetravalent by 0.4. So it can make americium divalent where it really isn't.", "The ground state's moments on americium are the spins alone, without the orbital moments that spin–orbit coupling brings. In trivalent americium, the usual kind, the orbital moment cancels the spin, so americium may really have no moment.", "DFT can miss strong correlation in the 5f bands of americium, so the real states at the Fermi level may be quite different.", "r²SCAN can give a metal moments that are too large, or that the real one lacks, and can choose the wrong order."], "caution": "The crystal's structure or ground state is in some doubt; see the notes after the results.", "structure": {"cell": {"a": 5.781}, "sites": [["Am", "4a", 0, 0, 0], ["P", "4b", 0.5, 0.5, 0.5]], "relaxed_in": "r²SCAN", "starting_structure": "a measured one from the Crystallography Open Database"}, "values": {"unscreened_plasma_energy_of_free_electrons_eV": 3.06, "lowest_plasmon_eV": 12.34, "interband_onset_eV": null, "reflectance_percent": {"450 nm": 28, "550 nm": 28, "633 nm": 36, "650 nm": 37}, "permittivity_at_633_nm": {"ε1": 2.7, "ε2": 9.0}, "dip_in_reflectance": {"wavelength_nm": 540, "reflectance_percent": 28}, "interband_ε2": {"0.5 eV": 20, "0.75 eV": 14, "1 eV": 7.3, "1.25 eV": 6.2, "1.5 eV": 7.6, "2 eV": 8.3, "3 eV": 7.1, "5 eV": 7.7}, "colour_CIELAB": {"L*": 62, "a*": 5, "b*": 1, "C*": 5}, "sunlight_absorbed_by_an_opaque_piece_percent": 63, "daylight_through_a_10_nm_film_percent": 51, "absorption_of_a_small_sphere_in_water_um2_per_um3": {"400 to 700 nm": 16, "700 to 1350 nm": 9.7}, "mean_interband_ε2_from_800_to_2500_nm": 10}, "ground_state": {"method": "r²SCAN", "program": "dft", "energy_above_hull_meV_per_atom": 0, "magnetic_order": "ferromagnetic"}, "notes_on_the_results": {"notes": ["The mean ε₁ first rises through zero at 1.09 eV, but with an ε₂ of 7.4 that is too damped to count as a plasmon. The lowest zero that is sharp, or has little loss, is the plasmon at 12.34 eV.", "Up to 8 eV, the mean ε₂ of the transitions between bands has local peaks of 11 at 1.8 eV, 9.1 at 5.2 eV and 9.4 at 7.1 eV. It is already over 1 at 0.3 eV, the lowest energy that is looked at, so no onset is given. A clear window, in which it stays under 1 just above the plasmon, is looked for only where the plasmon lies under 5 eV.", "Between 0.5 and 5 eV, a small sphere of it in water absorbs with its most prominent peak at 3.36 eV, where its cross-section for each volume is 25 μm² per μm³ and ε is 3.5 + 6.1i. By 5 eV that cross-section has risen further, to 33. The sphere's plasmon needs ε₁ near −3.5 and a small ε₂.", "The remaining notes are on the crystal's structure and ground state.", "Spin–orbit coupling takes the ground state's density of states at the Fermi level from 1.26 to 1.98 per eV per atom. So large a change may come from a sharp peak, and is then unreliable."]}, "run_times": {"this_property": ["r²SCAN single point with independent-particle optics (2 atoms, 16×16×16 k-mesh, 27 empty bands, spin-polarised): 88 s on 4 vCPUs (AMD EPYC)."]}}